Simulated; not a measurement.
{"formula": "KYbP2O7", "space_group": "P2_1/c", "property": "Bader charges", "method": {"name": "r²SCAN, with Bader's analysis of the density", "program": "our DFT code", "known_error": "In our tests on over 100 crystals, our DFT code's and VASP's mean charges of an element differed by 0.01 e in the median, and by about 0.3 e at most, in perchlorates, where our DFT code's match a calculation with all the electrons."}, "notes": ["Sites are numbered by element in the order of the structure's list, and are given only where an element's atoms differ by 0.05 e or more.", "A Bader charge is not an oxidation state: in a salt it's usually smaller, and in an alloy it also counts how the atoms share the space.", "Our own script averages the atoms' charges, and gives any maximum of the density on a bond between two like atoms of a non-metal or metalloid to those atoms.", "The values leave out spin–orbit coupling.", "The remaining notes are on the crystal's structure and ground state.", "r²SCAN binds trivalent Yb too weakly, by about 0.6 eV for each Yb atom beyond its usual error, and divalent YbCl₂ by 0.4, in our tests against measurement. It also puts Yb's filled 4f levels too high, which narrows the gap of a compound of divalent Yb or closes it.", "Beside the open 4f shell of trivalent Ce, Eu or Yb, the gap in r²SCAN usually opens at the 4f levels, and was 4 to 8 times too narrow in our tests on five oxides.", "With spin–orbit coupling a gap in r²SCAN is usually too narrow, so it needn't be nearer the real one than the gap without.", "r²SCAN can choose the wrong magnetic order, or give one to a crystal that really has none."], "caution": "The crystal's structure or ground state is in some doubt; see the notes after the results.", "values": {"mean_charges_e": {"K": 0.91, "Yb": 2.29, "P": 3.88, "O": -1.57}, "charges_of_unlike_sites_e": {"O1": -1.56, "O2": -1.56, "O3": -1.55, "O4": -1.56, "O5": -1.61, "O6": -1.56, "O7": -1.55}, "mean_basin_volumes_Å3": {"K": 21.4, "Yb": 12.3, "P": 2.8, "O": 17.4}}, "structure": {"cell": {"a": 7.543, "b": 10.844, "c": 8.601, "beta": 107.43}, "sites": [["K", "4e", 0.1715, 0.1792, 0.0686], ["Yb", "4e", 0.2323, 0.5951, 0.2532], ["P", "4e", 0.131, 0.6028, 0.8139], ["P", "4e", 0.4461, 0.6437, 0.6939], ["O", "4e", 0.0124, -0.0017, 0.2099], ["O", "4e", 0.0717, 0.7298, 0.74], ["O", "4e", 0.1344, 0.5962, 0.9893], ["O", "4e", 0.3337, 0.6132, 0.5207], ["O", "4e", 0.3404, 0.5775, 0.8104], ["O", "4e", 0.3612, 0.087, 0.7572], ["O", "4e", 0.4581, 0.7197, 0.2358]], "relaxed_in": "r²SCAN", "starting_structure": "a measured one from the Crystallography Open Database"}, "ground_state": {"method": "r²SCAN", "program": "our DFT code", "energy_above_hull_meV_per_atom": 0, "magnetic_order": "ferromagnetic", "kind_of_order_is_decided_in_this_method": false}, "notes_on_the_results": {"notes": ["The basins leave out 4% of the cell, where the density is under 0.001 electrons per bohr³.", "The remaining notes are on the crystal's structure and ground state.", "The magnetic order is undecided, since the lowest states are too close to rank with confidence.", "The gap depends on the order: in r²SCAN and on the same k-points, another state, with opposed spins and no net moment, has a gap that is 0.07 eV wider.", "The ground state's band edges weren't searched for again with spin–orbit coupling, so its gap with that may be too wide."]}, "run_times": {"this_property": ["Our DFT code, r²SCAN single point with Bader charges (44 atoms, 60 k-points, spin-polarised): 6.2 min on 16 vCPUs (AMD EPYC)."]}}